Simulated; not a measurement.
{"material": "amorphous Ta₂O₅", "defect": "Fe in place of Ta", "method": "These results are calculated by density functional theory, in the hybrid HSE06 unless a key names another functional. The film is modelled by 6 periodic cells, with no surface, which were chosen from 8 for a low energy and a wide gap. First the learned potential PET-MAD-S 1.6 quenched them from the melt at about 70 K/ps, with springs to keep hot anions from pairing. r²SCAN then aged each by keeping whichever of over 100 local disturbances lowered it, and r²SCAN+rVV10 relaxed it to zero stress. Plain r²SCAN then relaxed its atoms once more. Each site is a random Ta atom of a cell. The film only relaxes about the defect, and isn't melted or annealed with it, so an impurity that was there during growth may be bonded otherwise. Our plane-wave PAW DFT code relaxed each charge at fixed volume and spin, first in r²SCAN (500 eV) from distorted starts and from the neighbouring charges' structures, and then in HSE06 (450 eV) from the best of those, at Γ. Spin–orbit coupling and zero-point motion are left out. Charged cells have Kumagai and Oba's correction, and vertical levels that of Gake et al., both in our own code, with the film's dielectric constants from perturbation theory in r²SCAN, at Γ in one to three of its cells.", "known_error": "In our tests, mostly on vacancies, H and main-group guests in oxides and nitrides, a site's thermodynamic level in HSE06 moved by 0.05 eV in VASP at the same structures (root mean square), by 0.2 in a cell four times as large, and by 0.2 with 60% more starts, which moved a mean of six sites by 0.1. Most hardly moved, and a few by 1 eV or more. Those starts moved HSE06's vertical levels by 0.4 eV, and formation energies in both HSE06 and r²SCAN by 0.2, apart from two sites in Si₃N₄. Where we compared them, HSE06's gaps of such cells lay from about 1.5 eV under measured ones (SiO₂ and AlN) to about 1 over (Nb₂O₅), so whether a level near an edge is in a real film's gap isn't settled.", "check_against_measurements": "In HSE06, eleven vertical levels in amorphous oxides were 0.9 eV from measured absorption, photoemission and detrapping energies (root mean square), which misses our bar of 0.6, though an absorption also has the attraction that these leave out. The error in a change was 1.2 eV, against 2.1 for predicting none. HSE06's thermodynamic levels in two silicate glasses failed against redox potentials in melts: under 80% of pairs were in order, and changes were worse than predicting none. A melt compensates each charge and these cells don't, and the errors follow the defect's charge, by about 1 eV for each unit.", "warnings": [], "definitions": "A level is the Fermi level at which two relaxed charges are equal in energy, whatever barrier lies between them. A vertical level keeps the atoms of its first charge, and has no attraction between electron and hole. Each method's edges are its own highest filled and lowest empty levels of the same cell with nothing added. They can be tail states, and they and the film's own traps can lie on the miscoordinated atoms that a fast quench leaves. U is the level at which a charge gains an electron less that at which it loses one. It is given only at sites where every carrier is on or beside the defect, and the spin on the Fe changes in both steps with no bond between anions made or broken, so its mean needn't be the difference of the mean levels. A carrier counts as spread if under about half of it lies in a sphere of 15 atoms' volume. So small a cell can't hold a shallow, hydrogen-like state. A state with no unpaired electron is spin-restricted. Each method has its own state of each charge, which is the lowest that it found, except that one with a spread carrier has to be 0.7 eV lower to count, and one with a carrier trapped elsewhere 0.5 eV. Charges that weren't tried can be lower, as the film itself can trap further carriers. A bond is any contact within 0.45 Å of the covalent radii's sum that no third atom bridges at over 80°. Formation energies have the Fermi level at the method's own valence edge, and exchange atoms with bcc Fe and bcc Ta. They leave out what the glass itself gained, where undoing the defect shows a gain. If the Fe held all the change, its formal valence would be the charge plus 5. An atom's spin or share is that in its Voronoi cell.", "charges_tried": ["0", "−1", "−2", "−3", "−4"], "site": "5 of 6", "place_angstrom": [10.26, 9.18, 2.29], "bonds_of_the_Ta_that_was_there_in_r2scan": "O at 1.91, O at 1.95, O at 1.97, O at 2.00, O at 2.06, O at 2.08 Å", "the_host_cells_atoms_by_number_of_bonds_in_r2scan": {"O": {"2": 46, "3": 28, "4": 1}, "Ta": {"5": 4, "6": 22, "7": 4}}, "structure_before_relaxing_made_from_the_r2scan_host": {"lattice_angstrom": [[11.188, -0.169, 0.145], [-0.169, 11.082, -0.002], [0.145, -0.003, 11.201]], "positions_angstrom": {"O1": [6.1, 0.51, 3.44], "O2": [3.11, 2.19, 7.35], "O3": [4.38, 4.87, 0.02], "O4": [6.13, 5.09, 5.58], "O5": [0.82, 10.47, 2.0], "O6": [4.6, 9.61, 4.82], "O7": [9.09, 10.78, 1.97], "O8": [0.57, 0.98, 8.39], "O9": [0.73, 4.13, 7.54], "O10": [9.71, 7.68, 3.4], "O11": [3.5, 2.63, 1.59], "O12": [9.59, 8.35, 9.29], "O13": [4.01, 9.97, 1.25], "O14": [8.76, 10.92, 9.41], "O15": [4.6, 9.09, 10.07], "O16": [3.33, 5.51, 2.93], "O17": [3.1, 0.1, 9.02], "O18": [5.71, 1.5, 1.23], "O19": [4.59, 2.23, 10.13], "O20": [6.05, 4.83, 8.09], "O21": [6.39, 0.8, 9.21], "O22": [9.71, 0.14, 6.88], "O23": [9.81, 6.3, 5.38], "O24": [10.11, 3.0, 6.06], "O25": [3.86, 6.84, 5.2], "O26": [0.37, 4.98, 4.87], "O27": [10.15, 3.55, 3.37], "O28": [6.95, 10.17, 12.5], "O29": [2.79, 3.98, 9.33], "O30": [-0.03, 6.55, 7.56], "O31": [8.14, 2.35, 8.05], "O32": [9.14, 8.61, 0.85], "O33": [0.93, 9.66, 8.52], "O34": [7.57, 3.11, 5.21], "O35": [7.09, 9.66, 7.77], "O36": [0.01, 6.6, 10.35], "O37": [0.49, 1.55, 3.14], "O38": [0.89, 6.17, 2.88], "O39": [8.79, 1.08, 3.94], "O40": [1.52, 7.44, 5.15], "O41": [5.89, 5.18, 2.36], "O42": [2.36, 9.25, 3.44], "O43": [8.45, 7.59, 7.0], "O44": [1.82, 1.86, 10.88], "O45": [2.09, 7.64, 9.39], "O46": [1.74, 10.23, 5.74], "O47": [2.69, 7.3, 1.06], "O48": [7.92, 6.28, 9.79], "O49": [4.79, 10.83, 7.16], "O50": [7.19, 0.45, 6.14], "O51": [6.9, 3.79, 10.48], "O52": [0.43, 8.21, 1.3], "O53": [1.65, 4.66, 0.56], "O54": [2.71, 4.32, 5.5], "O55": [5.72, 6.98, 11.16], "O56": [10.16, 5.57, 1.59], "O57": [7.99, 1.14, 0.3], "O58": [3.09, 0.8, 3.71], "O59": [7.5, 2.82, 2.52], "O60": [0.53, 1.07, 5.44], "O61": [8.24, 5.35, 3.58], "O62": [7.25, 9.03, 10.39], "O63": [5.06, 3.07, 3.88], "O64": [3.33, 8.65, 7.23], "O65": [7.87, 9.23, 5.02], "O66": [10.68, -0.37, -0.19], "O67": [5.18, 7.85, 2.11], "O68": [5.91, 7.12, 8.54], "O69": [3.61, 5.64, 7.52], "O70": [5.64, 2.48, 7.24], "O71": [10.62, 9.77, 4.23], "O72": [2.04, 9.85, 10.88], "O73": [10.64, 8.9, 6.71], "O74": [8.71, 4.79, 7.34], "O75": [5.92, 7.94, 6.22], "Ta76": [8.67, 10.23, 11.2], "Ta77": [4.54, 1.67, 2.87], "Ta78": [6.48, 2.0, 10.72], "Ta79": [6.83, 4.14, 3.71], "Ta80": [2.9, 3.38, -0.1], "Ta81": [3.0, 8.69, 5.35], "Ta82": [2.57, 3.99, 7.44], "Ta83": [1.21, 0.3, 10.06], "Ta84": [7.77, 7.99, 8.67], "Ta85": [10.18, 5.46, 3.55], "Ta86": [0.65, 6.26, 0.85], "Ta87": [8.11, 0.46, 7.83], "Ta88": [3.06, 9.19, 9.05], "Ta89": [5.53, 8.94, 0.55], "Ta90": [11.35, 10.69, 7.07], "Ta91": [5.21, 6.3, 6.72], "Ta92": [6.24, 5.57, 9.9], "Ta93": [4.51, 6.12, 1.58], "Ta94": [7.18, 3.6, 6.96], "Ta95": [4.57, 1.22, 8.19], "Ta96": [10.3, 2.02, 4.45], "Ta97": [7.61, 0.88, 2.38], "Ta98": [10.47, 4.8, 6.7], "Ta99": [0.14, 7.77, 8.89], "Ta100": [9.44, 8.26, 5.37], "Ta101": [1.36, 0.01, 3.9], "Ta102": [2.2, 5.79, 4.43], "Ta103": [6.16, 9.85, 5.91], "Ta104": [2.3, 9.15, 1.49], "Fe105": [10.26, 9.18, 2.29]}}, "gap_in_hse06_ev": 4.89, "gap_in_r2scan_ev": 3.77, "levels": [{"charges": "0/−1", "above_valence_edge_in_hse06_ev": 1.73, "below_conduction_edge_in_hse06_ev": 3.15, "above_valence_edge_in_r2scan_ev": 0.5}, {"charges": "−1/−2", "above_valence_edge_in_hse06_ev": 1.72, "below_conduction_edge_in_hse06_ev": 3.17, "above_valence_edge_in_r2scan_ev": 1.56}, {"charges": "−2/−3", "above_valence_edge_in_hse06_ev": 3.68, "below_conduction_edge_in_hse06_ev": 1.21, "above_valence_edge_in_r2scan_ev": 3.15}, {"charges": "−3/−4", "above_valence_edge_in_hse06_ev": 4.81, "below_conduction_edge_in_hse06_ev": 0.07, "above_valence_edge_in_r2scan_ev": 4.01, "notes_on_hse06": ["Here a carrier lies mainly on the film's atoms beyond the defect's first neighbours at charge −4, in a trap that the film has anyway or that the defect made."]}, {"charges": "0/−2", "above_valence_edge_in_hse06_ev": 1.73, "below_conduction_edge_in_hse06_ev": 3.16, "above_valence_edge_in_r2scan_ev": 1.03}], "vertical_levels": [{"from_charge": "0", "to_charge": "−1", "above_valence_edge_in_hse06_ev": 4.38, "below_conduction_edge_in_hse06_ev": 0.51}, {"from_charge": "−1", "to_charge": "−2", "above_valence_edge_in_hse06_ev": 3.18, "below_conduction_edge_in_hse06_ev": 1.71}, {"from_charge": "−2", "to_charge": "−1", "above_valence_edge_in_hse06_ev": 0.54, "below_conduction_edge_in_hse06_ev": 4.35}, {"from_charge": "−2", "to_charge": "−3", "above_valence_edge_in_hse06_ev": 4.71, "below_conduction_edge_in_hse06_ev": 0.18}, {"from_charge": "−3", "to_charge": "−2", "above_valence_edge_in_hse06_ev": 2.65, "below_conduction_edge_in_hse06_ev": 2.24}], "u_by_charge_in_hse06_ev": {"−2": 1.96}, "states_in_hse06": [{"charge": "0", "unpaired_electrons": 5, "carriers": "on or beside the defect", "lowest_of_the_charges_tried_at_fermi_levels": "below 1.73 eV", "formation_energy_in_r2scan_ev": 7.75, "bonds_of_the_added_Fe": "O at 1.92, O at 1.93, O at 1.97, O at 1.99, O at 2.03, O at 2.08 Å", "new_bonds_between_anions": ["O7–O32 at 1.47 Å"], "atoms_with_most_spin": [{"atom": "Fe105", "spin": 4.23}, {"atom": "O71", "spin": 0.15, "from_the_added_atom_angstrom": 2.0, "bonds": "Fe at 1.97, Ta at 2.09, Ta at 2.17 Å"}, {"atom": "O10", "spin": 0.13, "from_the_added_atom_angstrom": 1.9, "bonds": "Fe at 1.93, Ta at 2.01, Ta at 2.07 Å"}, {"atom": "O52", "spin": 0.13, "from_the_added_atom_angstrom": 1.9, "bonds": "Fe at 1.92, Ta at 1.96, Ta at 2.07 Å"}], "other_minima": [{"uncorrected_energy_over_this_in_hse06_ev": 0.93, "unpaired_electrons": 5}, {"uncorrected_energy_over_this_in_hse06_ev": 0.99, "unpaired_electrons": 3}, {"uncorrected_energy_over_this_in_hse06_ev": 1.11, "unpaired_electrons": 3}], "unpaired_electrons_tried_in_either_method": [1, 3, 5], "starts": {"HSE06": 6, "r²SCAN": 14}, "largest_force_ev_per_angstrom": 0.018, "relaxed_positions_of_atoms_that_moved_over_0.15_angstrom": {"O7": [8.99, 10.41, 2.03], "O10": [9.87, 7.55, 3.58], "O12": [9.6, 8.38, 9.46], "O23": [9.7, 6.21, 5.5], "O28": [6.85, 10.32, 12.41], "O32": [8.88, 9.09, 1.4], "O39": [8.87, 1.03, 3.7], "O43": [8.54, 7.6, 7.14], "O50": [7.24, 0.36, 6.03], "O65": [7.94, 9.11, 5.09], "O71": [10.74, 9.69, 4.42], "O73": [10.75, 8.79, 6.87], "Ta76": [8.64, 10.42, 11.1], "Fe105": [10.49, 9.07, 2.57]}}, {"charge": "−1", "unpaired_electrons": 4, "carriers": "on or beside the defect", "formation_energy_in_r2scan_ev": 8.25, "correction_included_in_hse06_ev": 0.18, "bonds_of_the_added_Fe": "O at 1.75, O at 1.78, O at 1.92, O at 1.95, O at 1.95 Å", "atoms_with_most_spin": [{"atom": "Fe105", "spin": 3.51}, {"atom": "O10", "spin": 0.11, "from_the_added_atom_angstrom": 1.9, "bonds": "Fe at 1.95, Ta at 1.98, Ta at 2.18 Å"}, {"atom": "O71", "spin": 0.11, "from_the_added_atom_angstrom": 1.8, "bonds": "Fe at 1.78, Ta at 1.93 Å"}], "other_minima": [{"uncorrected_energy_over_this_in_hse06_ev": 1.64, "unpaired_electrons": 4}], "unpaired_electrons_tried_in_either_method": [0, 2, 4], "starts": {"HSE06": 3, "r²SCAN": 14}, "largest_force_ev_per_angstrom": 0.04, "relaxed_positions_of_atoms_that_moved_over_0.15_angstrom": {"O5": [1.46, 10.95, 1.79], "O10": [9.68, 7.65, 3.57], "O23": [9.61, 6.11, 5.43], "O33": [0.87, 9.58, 8.37], "O36": [0.08, 6.72, 10.43], "O37": [0.59, 1.74, 3.1], "O43": [8.33, 7.43, 7.06], "O45": [2.13, 7.58, 9.24], "O52": [0.46, 8.4, 1.46], "O56": [10.21, 5.75, 1.63], "O58": [3.2, 0.9, 3.83], "O60": [0.41, 0.99, 5.33], "O71": [10.88, 9.89, 3.69], "O72": [2.0, 9.76, 10.71], "O73": [10.54, 8.95, 6.36], "Ta86": [0.74, 6.44, 0.94], "Ta100": [9.2, 8.06, 5.45], "Ta101": [1.42, 0.1, 3.75], "Ta104": [2.27, 9.3, 1.47], "Fe105": [10.05, 9.1, 2.32]}}, {"charge": "−2", "unpaired_electrons": 5, "carriers": "on or beside the defect", "lowest_of_the_charges_tried_at_fermi_levels": "above 1.73 eV and below 3.68 eV", "formation_energy_in_r2scan_ev": 9.81, "correction_included_in_hse06_ev": 0.44, "bonds_of_the_added_Fe": "O at 1.88, O at 1.89, O at 1.93, O at 1.97, O at 2.14 Å", "atoms_with_most_spin": [{"atom": "Fe105", "spin": 4.25}, {"atom": "O32", "spin": 0.16, "from_the_added_atom_angstrom": 1.9, "bonds": "Ta at 1.84, Fe at 1.89 Å"}, {"atom": "O71", "spin": 0.14, "from_the_added_atom_angstrom": 1.9, "bonds": "Ta at 1.86, Fe at 1.88 Å"}, {"atom": "O10", "spin": 0.13, "from_the_added_atom_angstrom": 1.9, "bonds": "Fe at 1.93, Ta at 1.98, Ta at 2.14 Å"}], "unpaired_electrons_tried_in_either_method": [1, 3, 5], "starts": {"HSE06": 2, "r²SCAN": 16}, "largest_force_ev_per_angstrom": 0.038, "relaxed_positions_of_atoms_that_moved_over_0.15_angstrom": {"O5": [1.45, 10.94, 1.79], "O10": [9.71, 7.59, 3.64], "O23": [9.61, 6.05, 5.47], "O33": [0.85, 9.57, 8.39], "O37": [0.58, 1.73, 3.12], "O43": [8.28, 7.38, 7.05], "O45": [2.12, 7.57, 9.26], "O52": [0.5, 8.34, 1.45], "O56": [10.23, 5.72, 1.66], "O58": [3.23, 0.89, 3.84], "O71": [10.89, 9.94, 3.78], "O72": [1.98, 9.76, 10.71], "O73": [10.52, 8.91, 6.41], "O74": [8.73, 4.65, 7.5], "Ta86": [0.75, 6.4, 0.94], "Ta100": [9.2, 8.02, 5.49], "Ta101": [1.39, 0.09, 3.76], "Fe105": [10.07, 9.0, 2.37]}}, {"charge": "−3", "unpaired_electrons": 4, "carriers": "on or beside the defect", "lowest_of_the_charges_tried_at_fermi_levels": "above 3.68 eV and below 4.81 eV", "formation_energy_in_r2scan_ev": 12.96, "correction_included_in_hse06_ev": 0.87, "bonds_of_the_added_Fe": "O at 1.95, O at 1.96, O at 2.06, O at 2.16, O at 2.17 Å", "atoms_with_most_spin": [{"atom": "Fe105", "spin": 3.66}], "other_minima": [{"uncorrected_energy_over_this_in_hse06_ev": 0.06, "unpaired_electrons": 4}], "unpaired_electrons_tried_in_either_method": [0, 2, 4], "starts": {"HSE06": 3, "r²SCAN": 12}, "largest_force_ev_per_angstrom": 0.024, "relaxed_positions_of_atoms_that_moved_over_0.15_angstrom": {"O5": [1.42, 10.91, 1.82], "O7": [8.97, 10.91, 1.89], "O10": [9.88, 7.52, 3.75], "O23": [9.52, 5.97, 5.53], "O26": [0.39, 5.11, 5.0], "O37": [0.55, 1.72, 3.13], "O38": [0.97, 6.04, 2.93], "O43": [8.28, 7.37, 7.09], "O52": [0.54, 8.27, 1.42], "O56": [10.23, 5.67, 1.69], "O57": [7.95, 1.28, 0.24], "O58": [3.23, 0.9, 3.86], "O66": [10.69, -0.24, -0.25], "O71": [10.87, 9.97, 3.96], "O72": [1.98, 9.78, 10.73], "O73": [10.53, 8.88, 6.5], "O74": [8.72, 4.63, 7.59], "Ta86": [0.72, 6.38, 0.95], "Ta98": [10.42, 4.68, 6.79], "Ta100": [9.23, 7.99, 5.52], "Fe105": [10.03, 9.1, 2.44]}}, {"charge": "−4", "unpaired_electrons": 3, "carriers": "some trapped elsewhere in the film", "lowest_of_the_charges_tried_at_fermi_levels": "above 4.81 eV", "formation_energy_in_r2scan_ev": 16.97, "correction_included_in_hse06_ev": 1.25, "bonds_of_the_added_Fe": "O at 1.95, O at 1.95, O at 2.06, O at 2.16, O at 2.16 Å", "atoms_with_most_spin": [{"atom": "Fe105", "spin": 3.66}, {"atom": "Ta92", "spin": -0.67, "from_the_added_atom_angstrom": 6.6, "bonds": "O at 1.96, O at 1.97, O at 2.01, O at 2.02, O at 2.15, O at 2.16 Å"}], "other_minima": [{"uncorrected_energy_over_this_in_hse06_ev": 0.0, "unpaired_electrons": 5}, {"uncorrected_energy_over_this_in_hse06_ev": 0.09, "unpaired_electrons": 3}, {"uncorrected_energy_over_this_in_hse06_ev": 0.14, "unpaired_electrons": 5}], "unpaired_electrons_tried_in_either_method": [1, 3, 5], "starts": {"HSE06": 5, "r²SCAN": 15}, "largest_force_ev_per_angstrom": 0.024, "relaxed_positions_of_atoms_that_moved_over_0.15_angstrom": {"O5": [1.41, 10.91, 1.83], "O7": [8.96, 10.9, 1.9], "O10": [9.88, 7.51, 3.76], "O23": [9.52, 5.96, 5.54], "O26": [0.39, 5.11, 5.01], "O37": [0.56, 1.71, 3.14], "O38": [0.97, 6.04, 2.94], "O43": [8.31, 7.39, 7.1], "O51": [6.79, 3.71, 10.37], "O52": [0.52, 8.27, 1.41], "O55": [5.55, 7.0, 11.14], "O56": [10.23, 5.67, 1.7], "O58": [3.23, 0.88, 3.87], "O71": [10.86, 9.96, 3.97], "O72": [1.98, 9.78, 10.74], "O73": [10.56, 8.86, 6.5], "O74": [8.75, 4.6, 7.61], "Ta84": [7.71, 7.88, 8.84], "Ta86": [0.72, 6.37, 0.95], "Ta92": [6.02, 5.52, 9.92], "Ta98": [10.43, 4.68, 6.8], "Ta100": [9.24, 7.99, 5.54], "Fe105": [10.01, 9.09, 2.45]}}]}